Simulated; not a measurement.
{"formula": "Sr3Cu2Si3", "space_group": "Cmcm", "property": "optical response and colour of a metal", "method": {"name": "r²SCAN", "program": "dft", "known_error": "In our tests on 21 metals, its reflectance near 633 nm missed the measured one by 4 percentage points in the median, but by 19 to 28 in copper, TiN and AuAl₂, and in an earlier test by 38 in VN."}, "notes": ["The spectrum is that of independent particles, without local fields or spin–orbit coupling. The free electrons' damping isn't calculated, but taken as 0.1 eV. The transitions between bands are smeared by 0.1 eV, and their lifetimes, which would smooth peaks and dips, are left out.", "A reflectance is a flat surface's at normal incidence, and the colour is that of its mirror reflection in daylight. They and ε are means over polarisations. The film is free-standing and has that mean ε, and the sunlight is AM1.5G. The sphere is far smaller than the wavelength, and a value for a range is a mean over photon energy.", "r²SCAN puts the filled d bands of Cu too high, so any transitions from them begin too low, in a true metal by some tenths of an eV.", "The lowest plasmon is taken as the first energy at which ε₁ rises through zero with an ε₂ under 2, or under 5 if that zero is sharp. The strongest peak of energy loss can lie far higher. Over 8 eV ε₁ often grazes zero, so the plasmon can be many eV wide, and another zero could have counted. Its energy hasn't been tested against measurement."], "structure": {"cell": {"a": 4.151, "b": 11.539, "c": 15.914}, "sites": [["Sr", "4c", 0, 0.0424, 0.25], ["Sr", "8f", 0, 0.3427, 0.0945], ["Cu", "8f", 0, 0.3689, 0.6186], ["Si", "4c", 0, 0.7496, 0.25], ["Si", "8f", 0, 0.0681, 0.0546]], "relaxed_in": "r²SCAN", "starting_structure": "a calculated one from the Alexandria database"}, "values": {"unscreened_plasma_energy_of_free_electrons_eV": 2.55, "least_unscreened_plasma_energy_over_polarisations_eV": 1.29, "polarisation_of_plasmon_and_onset": "along a", "lowest_plasmon_eV": 12.54, "interband_onset_eV": null, "reflectance_percent": {"450 nm": 37, "550 nm": 46, "633 nm": 45, "650 nm": 45}, "permittivity_at_633_nm": {"ε1": 2.8, "ε2": 14}, "interband_ε2": {"0.5 eV": 26, "0.75 eV": 17, "1 eV": 18, "1.25 eV": 15, "1.5 eV": 14, "2 eV": 13, "3 eV": 8.6, "5 eV": 6.0}, "colour_CIELAB": {"L*": 73, "a*": -4, "b*": 8, "C*": 8}, "sunlight_absorbed_by_an_opaque_piece_percent": 53, "daylight_through_a_10_nm_film_percent": 35, "width_of_hyperbolic_range_eV": 0.38, "absorption_of_a_small_sphere_in_water_um2_per_um3": {"400 to 700 nm": 22, "700 to 1350 nm": 7.6}, "mean_interband_ε2_from_800_to_2500_nm": 17}, "ground_state": {"method": "r²SCAN", "program": "dft", "energy_above_hull_meV_per_atom": 59, "magnetic_order": "none"}, "notes_on_the_results": {"notes": ["The free electrons' plasma energy is 2.55 eV (3.8 along a, 1.8 along b and 1.3 along c). The plasmon is given for light polarised along a, where the crystal conducts best. That polarisation's ε₁ first rises through zero at 2.73 eV, but with an ε₂ of 5.8 that is too damped to count as a plasmon. The lowest zero that is sharp, or has little loss, is the plasmon at 12.54 eV.", "Up to 8 eV, the mean ε₂ of the transitions between bands has a local peak of 8.9 at 4.0 eV. For light polarised along a, the ε₂ of the transitions between bands is already over 1 at 0.3 eV, the lowest energy that is looked at, so no onset is given. A clear window, in which it stays under 1 just above the plasmon, is looked for only where the plasmon lies under 5 eV.", "At 633 nm, by axis, ε is −1.3 + 11i along a, 7.2 + 13i along b and 2.5 + 17i along c. Depending on the polarisation, it reflects 46% along a, 40% along b and 49% along c, a contrast of 9 points.", "The absorption of a small sphere of it in water has no strong, clear peak between 0.5 and 5 eV, but rises to 71 μm² per μm³ by 5 eV. The sphere's plasmon needs ε₁ near −3.5 and a small ε₂.", "From 0.50 eV to 0.88 eV the crystal is hyperbolic: ε₁ is negative for one polarisation and positive for another, and in both larger in size than ε₂. The loss matters least at 0.61 eV, where ε is −58 + 32i along a, 15 + 8.4i along b and 19 + 26i along c. Its lower end is set by the positive ε₁, and just beyond it ε is 7.5 + 7.8i along b. Its upper end is set by the positive ε₁, and just beyond it ε is 17 + 17i along b."]}, "run_times": {"this_property": ["r²SCAN single point with independent-particle optics (16 atoms, 225 k-points, 218 bands, k·p interpolation between the k-points): 74 s on 16 vCPUs (AMD EPYC)."]}}